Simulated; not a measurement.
{"subject": "A step of wet etching: the Si–H bond of SiF₃–H, attacked in water by H₂O₂ with F⁻, as an oxidant, with 3 further water molecules", "context": "The molecule can be a dissolved product of etching. The etchant is met in buffered HF with H₂O₂. Clusters and etchants are crossed systematically, so this needn't be a workable etch, and one step's rate isn't a film's etch rate.", "cluster_smiles": "F[Si:1](F)(F)[H:2]", "etchant_smiles": "[OH:3][OH:4].[F-]", "numbered_atoms": "1 is the centre, 2 leaves it, and 3 or an atom like it attacks, and parts from 4. Protons on N, O, S and halogens are free to move, so the names are of the starting forms.", "total_charge": -1, "method": {"search": "A learned potential (OrbMol-v2), with a correction for the solvent that we fitted to DFT, searched at random for the complexes, intermediates and saddles, with protons passing directly or by way of the other molecules. It kept only paths on which the named etchant breaks the named bond, though a water may bind the centre too, and which leave the cluster's other bonds whole. So an attack by another of the molecules, on another bond or on a capping group may be faster. Most of that search ran on a quicker network that we taught to copy the potential, which then refined the lowest. All structures are closed shells, so no path by way of radicals, or of the solid's own electrons and holes, was searched.", "structures_and_vibrations": "B3LYP-D4 in PySCF, in a C-PCM continuum of water with SMD's radii (but at least 2 Å for metals), then converged the lowest candidates, followed each saddle downhill to both its ends by relaxations in short steps, and gave the vibrations, by differences of its forces. Its basis is def2-SVP on H to F, and def2-TZVP on heavier atoms without the main groups' f functions, with diffuse functions on N, chalcogens and halogens. Every structure, vibration and energy here is from DFT or beyond. ", "energies": "Final energies are single points by PySCF, in the def2-TZVPD basis with density fitting, in SMD's continuum of water at 25 °C, with SMD18's radii for Br and I and at least 2 Å for each metal. Elements past Kr have def2's scalar-relativistic core potentials, and there is no other relativity, no spin–orbit coupling and no counterpoise correction. The second continuum is C-PCM, with 1.2 times the van der Waals radii (1.32 Å for H, and at least 2.4 Å for metals) and no surface tensions. The values in a vacuum are on the same structures. There most ions with two or more negative charges don't bind their last electrons, which only the basis holds in. CCSD(T) is a composite estimate of its basis limit in a vacuum, with ωB97M-V's solvation energy added: Hartree–Fock in quadruple zeta, MP2's correlation extrapolated from triple and quadruple zeta (both by PySCF), and Psi4's DLPNO-CCSD(T) less its local MP2 in triple zeta, with its normal cut-offs, but for a tight one on pairs and looser ones on triples. The bases are jun-cc-pV(n+d)Z for H, B to F and Al to Cl, cc-pwCVnZ for the d block, and aug-cc-pwCVnZ less its highest diffuse shell for the heavier p block, with core potentials from Cu on. The d block's outer cores and the heavier p block's d shells are correlated, and other cores are frozen. On 14 small reactions of ours, the local approximation was 0.014 eV (0.6% of their mean size) from canonical CCSD(T) on average, and at most 0.04 eV (3%), and bound every complex a little too weakly. ωB97M-V was repeated in def2-QZVPPD, as a check of the basis. Psi4 repeated ωB97M-V as a second code, with PCMSolver's IEF-PCM on the same spheres, in the median of five tilings. It began from PySCF's orbitals in a small basis, and took from PySCF SMD's surface tensions and any core potentials' integrals.", "charges_and_bond_orders": "Charges, Wiberg's bond orders (both in intrinsic atomic orbitals) and frontier levels are ωB97M-V's in SMD. Atoms are numbered by their lines in that point's own structure, and angles are in degrees.", "free_energies": "A free energy adds to each method's energy the zero-point and thermal terms of a rigid rotor and harmonic oscillator, with Grimme's free-rotor entropy for soft modes, at 1 mol/L. Each state is the lowest arrangement that was found for it, with no symmetry number or entropy of conformers, so values are for one bond. Changes of conformer and of hydrogen bonds, the moves of protons away from an intermediate's centre or within the reactants' and products' complexes, and a metal's uptake of water are all taken to be fast.", "barriers_and_rates": "The barrier is the largest rise in free energy along the path, from the separate reactants, their complex, or any intermediate that is reached before that rise's top. B3LYP-D4, with estimated thermal terms, judges which minima off the path are so reached. But where such a minimum seemed deep enough to raise the barrier, and its way in lay within about 30 kJ/mol of that top, ωB97M-V at 25 °C settles it for all methods. Every method's barrier is along the path that is lowest by ωB97M-V, which needn't be its own lowest. Rates are Eyring's, with no tunnelling or recrossing. The continuum is that of pure water at 25 °C at every temperature, which is a rough stand-in for a hot or concentrated bath, and its own entropy is counted in the energy. Bringing molecules together costs a gas's entropy here, so a barrier from the separate reactants probably grows too fast with temperature, by roughly 15 kJ/mol in 100 K, and these rates give no reliable activation energy."}, "known_errors": "These calculations missed their check against measurements, in every method. On 31 measured rates of molecules in water, ωB97M-V's barriers are 13 kJ/mol (17%) off on average, which is over a hundredfold in rate. It orders 49 of 53 clearly different pairs of molecules' rates rightly, but its differences are about as far off as the measured ones are large. Against 19 etch rates of Si, Ge and their compounds, each taken as one site's barrier, it's 27 kJ/mol (30%) off, and orders only 16 of 21 clear pairs rightly, so it doesn't predict selectivities. Its 22 activation energies are 30 kJ/mol (51%) too low on average. No molecule tested an oxidation, fluoride's attack on Si, or any bond of Si or Ge but Si–O, and nothing tested HfO₂, ZrO₂, a low-k film or any III–V compound but AlN. For Si–Si and Si–H bonds, ωB97M-V's barriers are 4 kJ/mol (5%) off on average against five etch rates of silicon, in baths with no oxidant. In our oxidations by peroxides, ωB97M-V is on average 14 kJ/mol (about 12% of the barrier) above CCSD(T) at 100 highest saddles whose O–O is over 1.7 Å, by up to 49, but on average level with it at 292 shorter ones. So a barrier with a long O–O is probably too high, and its choice between two mechanisms with unlike O–O lengths is unreliable. The products' complex is the lowest oxidised form that was found, which may lie further steps beyond the last saddle. In our own tests, three new searches in place of the one, with an earlier and less thorough way of following them up, moved 102 barriers by 4 kJ/mol (6%) on average, 13 of them by over 10, and by at most 26. Converging and vibrating the structures again in a triple-zeta basis on every atom moved 21 smaller cases' barriers by 1.2 kJ/mol (1.4%) on average, and by at most 4. The forces leave out the grid's response. Adding it, on a finer grid, moved 34 structures' free energies by 0.3 kJ/mol on average (0.4% of a typical barrier), and by at most 3.", "separate_reactants": {"about": "The zero of every level is the cluster alone at 1 mol/L, and the etchant together with its waters at 1 mol/L, each in the continuum. That leaves out the coming together of F⁻ and H₂O₂ from a dilute bath, whose free energy is −6 kJ/mol by ωB97M-V at 1 mol/L, from three waters round each. The etchant's waters are arranged as in a further search, for forms with fewer hydrogen bonds, whose softer vibrations lower the free energy. ", "cluster": {"centre": "Si2", "centre's_charge": 1.9, "centre's_neighbours": [{"atoms": "Si2–H5", "group": "H, which leaves", "length_ang": 1.453, "bond_order": 0.87, "charge": -0.18}, {"atoms": "Si2–F1", "group": "F", "length_ang": 1.59, "bond_order": 0.66, "charge": -0.57, "hydrogen_bonds_accepted": 0, "angle_from_the_leaving_atom": 112}, {"atoms": "Si2–F3", "group": "F", "length_ang": 1.59, "bond_order": 0.66, "charge": -0.57, "hydrogen_bonds_accepted": 0, "angle_from_the_leaving_atom": 112}, {"atoms": "Si2–F4", "group": "F", "length_ang": 1.59, "bond_order": 0.66, "charge": -0.57, "hydrogen_bonds_accepted": 0, "angle_from_the_leaving_atom": 112}], "highest_filled_eV": -13.462, "lowest_empty_eV": 1.014}, "etchant_with_its_waters": {"molecules": "H₂O₂ + F⁻ + 3 H₂O", "highest_filled_eV": -10.671, "imaginary_modes_counted_as_real_per_cm": ["10i"]}}, "mechanism": "oxidation in several steps", "lowest_path_found": [{"point": "the reactants' complex", "molecules": "SiHF₃ + H₂O₂ + F⁻ + 3 H₂O", "free_energy_at_25_C_kJ_per_mol": {"ωB97M-V": 34.4, "PBE0-D3(BJ)": 36.1, "r²SCAN-D4": 28.0, "LC-ωPBE-D3(BJ)": 41.0, "CCSD(T)": 42.3, "ωB97M-V in C-PCM": 28.4}, "energy_without_thermal_terms_by_ωB97M-V_kJ_per_mol": -36.4, "centre": "Si2", "centre's_charge": 1.82, "centre's_neighbours": [{"atoms": "Si2–H5", "group": "H, which leaves", "length_ang": 1.445, "bond_order": 0.86, "charge": -0.19}, {"atoms": "Si2–F1", "group": "F", "length_ang": 1.603, "bond_order": 0.64, "charge": -0.58, "hydrogen_bonds_accepted": 0, "angle_from_the_leaving_atom": 114}, {"atoms": "Si2–F3", "group": "F", "length_ang": 1.595, "bond_order": 0.65, "charge": -0.57, "hydrogen_bonds_accepted": 0, "angle_from_the_leaving_atom": 121}, {"atoms": "Si2–F4", "group": "F", "length_ang": 1.613, "bond_order": 0.62, "charge": -0.59, "hydrogen_bonds_accepted": 0, "angle_from_the_leaving_atom": 107}], "imaginary_modes_counted_as_real_per_cm": ["26i"]}, {"point": "held point 1", "what": "No lower saddle was found for this part, in which Si2–O9 forms. In its place this is the structure relaxed with Si2–O9 held apart, from which DFT falls to the bonded side when it's let go.", "force_left_on_that_bond_eV_per_ang": 0.01, "free_energy_at_25_C_kJ_per_mol": {"ωB97M-V": 38.0, "PBE0-D3(BJ)": 38.8, "r²SCAN-D4": 31.2, "LC-ωPBE-D3(BJ)": 43.5, "CCSD(T)": 45.9, "ωB97M-V in C-PCM": 32.6}, "energy_without_thermal_terms_by_ωB97M-V_kJ_per_mol": -36.8, "centre": "Si2", "centre's_charge": 1.82, "centre's_neighbours": [{"atoms": "Si2–H5", "group": "H, which leaves", "length_ang": 1.447, "bond_order": 0.86, "charge": -0.19}, {"atoms": "Si2–F1", "group": "F", "length_ang": 1.601, "bond_order": 0.64, "charge": -0.58, "hydrogen_bonds_accepted": 0, "angle_from_the_leaving_atom": 116}, {"atoms": "Si2–F3", "group": "F", "length_ang": 1.596, "bond_order": 0.65, "charge": -0.57, "hydrogen_bonds_accepted": 0, "angle_from_the_leaving_atom": 121}, {"atoms": "Si2–F4", "group": "F", "length_ang": 1.616, "bond_order": 0.61, "charge": -0.59, "hydrogen_bonds_accepted": 0, "angle_from_the_leaving_atom": 105}, {"atoms": "Si2–O9", "group": "OH₂", "length_ang": 3.37, "bond_order": 0, "charge": -0.85, "hydrogen_bonds_accepted": 0, "angle_from_the_leaving_atom": 62}]}, {"point": "intermediate 1", "what": "an adduct", "molecules": "SiH₃OF₃ + H₂O₂ + F⁻ + 2 H₂O", "free_energy_at_25_C_kJ_per_mol": {"ωB97M-V": 26.9, "PBE0-D3(BJ)": 17.2, "r²SCAN-D4": 10.2, "LC-ωPBE-D3(BJ)": 23.3, "CCSD(T)": 39.3, "ωB97M-V in C-PCM": 18.6}, "energy_without_thermal_terms_by_ωB97M-V_kJ_per_mol": -45.6, "centre": "Si2", "centre's_charge": 1.79, "centre's_neighbours": [{"atoms": "Si2–H5", "group": "H, which leaves", "length_ang": 1.47, "bond_order": 0.83, "charge": -0.25}, {"atoms": "Si2–F1", "group": "F", "length_ang": 1.636, "bond_order": 0.6, "charge": -0.6, "hydrogen_bonds_accepted": 0, "angle_from_the_leaving_atom": 120}, {"atoms": "Si2–F3", "group": "F", "length_ang": 1.726, "bond_order": 0.47, "charge": -0.63, "hydrogen_bonds_accepted": 1, "angle_from_the_leaving_atom": 90}, {"atoms": "Si2–F4", "group": "F", "length_ang": 1.689, "bond_order": 0.51, "charge": -0.65, "hydrogen_bonds_accepted": 0, "angle_from_the_leaving_atom": 92}, {"atoms": "Si2–O10", "group": "OH₂", "length_ang": 1.719, "bond_order": 0.59, "charge": -0.75, "hydrogen_bonds_accepted": 0, "angle_from_the_leaving_atom": 124}]}, {"point": "saddle 1", "what": "Between the two ends of its descents, Si2–O7 forms and H13 moves from O7 to F8.", "unstable_mode_per_cm": "43i", "that_mode_mostly_changes": ["Si2–O7"], "free_energy_at_25_C_kJ_per_mol": {"ωB97M-V": 43.9, "PBE0-D3(BJ)": 43.1, "r²SCAN-D4": 34.6, "LC-ωPBE-D3(BJ)": 45.9, "CCSD(T)": 56.4, "ωB97M-V in C-PCM": 36.5}, "energy_without_thermal_terms_by_ωB97M-V_kJ_per_mol": -32.0, "centre": "Si2", "centre's_charge": 1.77, "centre's_neighbours": [{"atoms": "Si2–H5", "group": "H, which leaves", "length_ang": 1.465, "bond_order": 0.82, "charge": -0.24}, {"atoms": "Si2–F1", "group": "F", "length_ang": 1.681, "bond_order": 0.53, "charge": -0.62, "hydrogen_bonds_accepted": 1, "angle_from_the_leaving_atom": 93}, {"atoms": "Si2–F3", "group": "F", "length_ang": 1.63, "bond_order": 0.59, "charge": -0.61, "hydrogen_bonds_accepted": 0, "angle_from_the_leaving_atom": 112}, {"atoms": "Si2–F4", "group": "F", "length_ang": 1.649, "bond_order": 0.57, "charge": -0.59, "hydrogen_bonds_accepted": 1, "angle_from_the_leaving_atom": 142}, {"atoms": "Si2–O7", "group": "OH(O)", "length_ang": 2.806, "bond_order": 0.08, "charge": -0.42, "hydrogen_bonds_accepted": 1, "angle_from_the_leaving_atom": 71}, {"atoms": "Si2–O10", "group": "OH₂", "length_ang": 1.87, "bond_order": 0.44, "charge": -0.72, "hydrogen_bonds_accepted": 0, "angle_from_the_leaving_atom": 86}], "other_changing_bonds": [{"atoms": "O7–H13", "length_ang": 1.037, "bond_order": 0.63}, {"atoms": "F8–H13", "length_ang": 1.42, "bond_order": 0.21}]}, {"point": "intermediate 2", "what": "an adduct", "molecules": "SiH₄O₃F₃⁻ + HF + 2 H₂O", "free_energy_at_25_C_kJ_per_mol": {"ωB97M-V": 17.4, "PBE0-D3(BJ)": 21.5, "r²SCAN-D4": 9.8, "LC-ωPBE-D3(BJ)": 21.2, "CCSD(T)": 31.0, "ωB97M-V in C-PCM": 8.9}, "energy_without_thermal_terms_by_ωB97M-V_kJ_per_mol": -64.4, "centre": "Si2", "centre's_charge": 1.71, "centre's_neighbours": [{"atoms": "Si2–H5", "group": "H, which leaves", "length_ang": 1.484, "bond_order": 0.78, "charge": -0.3}, {"atoms": "Si2–F1", "group": "F", "length_ang": 1.69, "bond_order": 0.52, "charge": -0.65, "hydrogen_bonds_accepted": 0, "angle_from_the_leaving_atom": 96}, {"atoms": "Si2–F3", "group": "F", "length_ang": 1.683, "bond_order": 0.51, "charge": -0.64, "hydrogen_bonds_accepted": 0, "angle_from_the_leaving_atom": 169}, {"atoms": "Si2–F4", "group": "F", "length_ang": 1.692, "bond_order": 0.51, "charge": -0.65, "hydrogen_bonds_accepted": 0, "angle_from_the_leaving_atom": 95}, {"atoms": "Si2–O7", "group": "O(O)", "length_ang": 1.89, "bond_order": 0.43, "charge": -0.46, "hydrogen_bonds_accepted": 1, "angle_from_the_leaving_atom": 90}, {"atoms": "Si2–O10", "group": "OH₂", "length_ang": 1.984, "bond_order": 0.35, "charge": -0.71, "hydrogen_bonds_accepted": 0, "angle_from_the_leaving_atom": 86}]}, {"point": "saddle 2", "what": "Between the two ends of its descents, Si2–O9 breaks.", "unstable_mode_per_cm": "74i", "that_mode_mostly_changes": ["Si2–O9"], "free_energy_at_25_C_kJ_per_mol": {"ωB97M-V": 23.9, "PBE0-D3(BJ)": 27.1, "r²SCAN-D4": 17.4, "LC-ωPBE-D3(BJ)": 30.4, "CCSD(T)": 32.7, "ωB97M-V in C-PCM": 15.1}, "energy_without_thermal_terms_by_ωB97M-V_kJ_per_mol": -41.8, "centre": "Si2", "centre's_charge": 1.76, "centre's_neighbours": [{"atoms": "Si2–H5", "group": "H, which leaves", "length_ang": 1.476, "bond_order": 0.79, "charge": -0.25}, {"atoms": "Si2–F1", "group": "F", "length_ang": 1.683, "bond_order": 0.53, "charge": -0.65, "hydrogen_bonds_accepted": 0, "angle_from_the_leaving_atom": 92}, {"atoms": "Si2–F3", "group": "F", "length_ang": 1.642, "bond_order": 0.58, "charge": -0.61, "hydrogen_bonds_accepted": 0, "angle_from_the_leaving_atom": 145}, {"atoms": "Si2–F4", "group": "F", "length_ang": 1.642, "bond_order": 0.58, "charge": -0.62, "hydrogen_bonds_accepted": 0, "angle_from_the_leaving_atom": 111}, {"atoms": "Si2–O6", "group": "O(O)", "length_ang": 1.818, "bond_order": 0.49, "charge": -0.48, "hydrogen_bonds_accepted": 1, "angle_from_the_leaving_atom": 82}, {"atoms": "Si2–O9", "group": "OH₂", "length_ang": 2.827, "bond_order": 0.08, "charge": -0.8, "hydrogen_bonds_accepted": 0, "angle_from_the_leaving_atom": 71}], "other_imaginary_modes_counted_as_real_per_cm": ["38i"]}, {"point": "intermediate 3", "what": "an adduct", "molecules": "SiH₂O₂F₃⁻ + HF + 3 H₂O", "free_energy_at_25_C_kJ_per_mol": {"ωB97M-V": 13.4, "PBE0-D3(BJ)": 11.0, "r²SCAN-D4": 3.2, "LC-ωPBE-D3(BJ)": 16.9, "CCSD(T)": 23.1, "ωB97M-V in C-PCM": 5.5}, "energy_without_thermal_terms_by_ωB97M-V_kJ_per_mol": -62.2, "centre": "Si2", "centre's_charge": 1.75, "centre's_neighbours": [{"atoms": "Si2–H5", "group": "H, which leaves", "length_ang": 1.474, "bond_order": 0.83, "charge": -0.25}, {"atoms": "Si2–F1", "group": "F", "length_ang": 1.645, "bond_order": 0.59, "charge": -0.61, "hydrogen_bonds_accepted": 0, "angle_from_the_leaving_atom": 120}, {"atoms": "Si2–F3", "group": "F", "length_ang": 1.733, "bond_order": 0.46, "charge": -0.63, "hydrogen_bonds_accepted": 1, "angle_from_the_leaving_atom": 90}, {"atoms": "Si2–F4", "group": "F", "length_ang": 1.685, "bond_order": 0.52, "charge": -0.65, "hydrogen_bonds_accepted": 0, "angle_from_the_leaving_atom": 92}, {"atoms": "Si2–O6", "group": "O(O)", "length_ang": 1.721, "bond_order": 0.63, "charge": -0.54, "hydrogen_bonds_accepted": 1, "angle_from_the_leaving_atom": 124}]}, {"point": "saddle 3", "what": "Between the two ends of its descents, Si2–F8 forms and H15 moves from F8 to O9.", "unstable_mode_per_cm": "185i", "that_mode_mostly_changes": ["Si2–F8", "O9–H15", "F8–H15"], "free_energy_at_25_C_kJ_per_mol": {"ωB97M-V": 34.3, "PBE0-D3(BJ)": 36.9, "r²SCAN-D4": 24.3, "LC-ωPBE-D3(BJ)": 40.1, "CCSD(T)": 49.7, "ωB97M-V in C-PCM": 29.6}, "energy_without_thermal_terms_by_ωB97M-V_kJ_per_mol": -43.7, "centre": "Si2", "centre's_charge": 1.74, "centre's_neighbours": [{"atoms": "Si2–H5", "group": "H, which leaves", "length_ang": 1.481, "bond_order": 0.79, "charge": -0.29}, {"atoms": "Si2–F1", "group": "F", "length_ang": 1.696, "bond_order": 0.51, "charge": -0.65, "hydrogen_bonds_accepted": 0, "angle_from_the_leaving_atom": 92}, {"atoms": "Si2–F3", "group": "F", "length_ang": 1.672, "bond_order": 0.53, "charge": -0.64, "hydrogen_bonds_accepted": 0, "angle_from_the_leaving_atom": 100}, {"atoms": "Si2–F4", "group": "F", "length_ang": 1.675, "bond_order": 0.53, "charge": -0.63, "hydrogen_bonds_accepted": 0, "angle_from_the_leaving_atom": 162}, {"atoms": "Si2–O6", "group": "O(O)", "length_ang": 1.802, "bond_order": 0.51, "charge": -0.54, "hydrogen_bonds_accepted": 1, "angle_from_the_leaving_atom": 92}, {"atoms": "Si2–F8", "group": "FH", "length_ang": 2.241, "bond_order": 0.19, "charge": -0.57, "hydrogen_bonds_accepted": 0, "angle_from_the_leaving_atom": 81}], "other_changing_bonds": [{"atoms": "F8–H15", "length_ang": 1.129, "bond_order": 0.42}, {"atoms": "O9–H15", "length_ang": 1.223, "bond_order": 0.41}]}, {"point": "intermediate 4", "what": "an adduct", "molecules": "SiH₂O₂F₄²⁻ + H₃O⁺ + 2 H₂O", "free_energy_at_25_C_kJ_per_mol": {"ωB97M-V": 26.6, "PBE0-D3(BJ)": 27.5, "r²SCAN-D4": 10.8, "LC-ωPBE-D3(BJ)": 33.0, "CCSD(T)": 43.9, "ωB97M-V in C-PCM": 25.5}, "energy_without_thermal_terms_by_ωB97M-V_kJ_per_mol": -64.3, "centre": "Si2", "centre's_charge": 1.72, "centre's_neighbours": [{"atoms": "Si2–H5", "group": "H, which leaves", "length_ang": 1.5, "bond_order": 0.76, "charge": -0.31}, {"atoms": "Si2–F1", "group": "F", "length_ang": 1.8, "bond_order": 0.41, "charge": -0.61, "hydrogen_bonds_accepted": 1, "angle_from_the_leaving_atom": 90}, {"atoms": "Si2–F3", "group": "F", "length_ang": 1.718, "bond_order": 0.48, "charge": -0.62, "hydrogen_bonds_accepted": 1, "angle_from_the_leaving_atom": 172}, {"atoms": "Si2–F4", "group": "F", "length_ang": 1.717, "bond_order": 0.49, "charge": -0.67, "hydrogen_bonds_accepted": 0, "angle_from_the_leaving_atom": 93}, {"atoms": "Si2–O7", "group": "O(O)", "length_ang": 1.841, "bond_order": 0.49, "charge": -0.53, "hydrogen_bonds_accepted": 1, "angle_from_the_leaving_atom": 84}, {"atoms": "Si2–F8", "group": "F", "length_ang": 1.702, "bond_order": 0.5, "charge": -0.66, "hydrogen_bonds_accepted": 0, "angle_from_the_leaving_atom": 95}]}, {"point": "saddle 4", "what": "Between the two ends of its descents, H5–O7 forms, Si2–H5 breaks and O6–O7 breaks.", "unstable_mode_per_cm": "612i", "that_mode_mostly_changes": ["H5–O7", "O6–O7"], "free_energy_at_25_C_kJ_per_mol": {"ωB97M-V": 55.2, "PBE0-D3(BJ)": 49.2, "r²SCAN-D4": 11.3, "LC-ωPBE-D3(BJ)": 78.8, "CCSD(T)": 66.0, "ωB97M-V in C-PCM": 49.6}, "energy_without_thermal_terms_by_ωB97M-V_kJ_per_mol": -25.1, "centre": "Si2", "centre's_charge": 1.8, "centre's_neighbours": [{"atoms": "Si2–H5", "group": "H, which leaves", "length_ang": 1.554, "bond_order": 0.57, "charge": -0.22}, {"atoms": "Si2–F1", "group": "F", "length_ang": 1.668, "bond_order": 0.54, "charge": -0.63, "hydrogen_bonds_accepted": 0, "angle_from_the_leaving_atom": 163}, {"atoms": "Si2–F3", "group": "F", "length_ang": 1.749, "bond_order": 0.46, "charge": -0.63, "hydrogen_bonds_accepted": 1, "angle_from_the_leaving_atom": 92}, {"atoms": "Si2–F4", "group": "F", "length_ang": 1.747, "bond_order": 0.46, "charge": -0.63, "hydrogen_bonds_accepted": 1, "angle_from_the_leaving_atom": 90}, {"atoms": "Si2–O7", "group": "O(O)", "length_ang": 1.781, "bond_order": 0.55, "charge": -0.53, "hydrogen_bonds_accepted": 0, "angle_from_the_leaving_atom": 65}, {"atoms": "Si2–F8", "group": "F", "length_ang": 1.68, "bond_order": 0.52, "charge": -0.64, "hydrogen_bonds_accepted": 0, "angle_from_the_leaving_atom": 98}], "other_changing_bonds": [{"atoms": "H5–O7", "length_ang": 1.791, "bond_order": 0.2}, {"atoms": "O6–O7", "length_ang": 1.665, "bond_order": 0.7}]}, {"point": "the products' complex", "molecules": "SiHOF₄⁻ + 4 H₂O", "free_energy_at_25_C_kJ_per_mol": {"ωB97M-V": -469.1, "PBE0-D3(BJ)": -461.8, "r²SCAN-D4": -471.1, "LC-ωPBE-D3(BJ)": -463.7, "CCSD(T)": -476.8, "ωB97M-V in C-PCM": -476.2}, "energy_without_thermal_terms_by_ωB97M-V_kJ_per_mol": -553.7, "centre": "Si2", "centre's_charge": 2.04, "centre's_neighbours": [{"atoms": "Si2–H5", "group": "H(O), which leaves", "length_ang": 2.297, "bond_order": 0, "charge": 0.39}, {"atoms": "Si2–F1", "group": "F", "length_ang": 1.687, "bond_order": 0.52, "charge": -0.65, "hydrogen_bonds_accepted": 0}, {"atoms": "Si2–F3", "group": "F", "length_ang": 1.638, "bond_order": 0.59, "charge": -0.61, "hydrogen_bonds_accepted": 0}, {"atoms": "Si2–F4", "group": "F", "length_ang": 1.64, "bond_order": 0.59, "charge": -0.61, "hydrogen_bonds_accepted": 0}, {"atoms": "Si2–O6", "group": "OH", "length_ang": 1.655, "bond_order": 0.72, "charge": -0.91, "hydrogen_bonds_accepted": 1}, {"atoms": "Si2–F8", "group": "F", "length_ang": 1.716, "bond_order": 0.49, "charge": -0.63, "hydrogen_bonds_accepted": 1}]}], "barrier": {"at_25_C_kJ_per_mol": {"ωB97M-V": 75.4, "PBE0-D3(BJ)": 66.2, "r²SCAN-D4": 56.2, "LC-ωPBE-D3(BJ)": 92.1, "CCSD(T)": 81.8, "ωB97M-V in C-PCM": 73.6}, "range_over_the_methods_kJ_per_mol": 35.9, "that_range_as_percent_of_ωB97M-V's_barrier": 48, "by_ωB97M-V_it_runs": "from intermediate 5, a side well that is reached more easily than that top, to saddle 4", "its_parts_by_ωB97M-V_kJ_per_mol": {"energy_in_a_vacuum": 122.3, "the_continuum": -52.0, "zero_point_energy": -3.5, "thermal_enthalpy": -6.1, "minus_T_times_entropy": 14.6}, "the_same_rise_by_the_structures'_B3LYP-D4_kJ_per_mol": 61.7, "the_same_rise_in_repeats_kJ_per_mol": {"ωB97M-V/def2-QZVPPD": 78.0, "ωB97M-V by Psi4": 74.9}}, "rates": [{"celsius": 25, "barrier_by_ωB97M-V_kJ_per_mol": 75.4, "log10_of_the_rate_per_second_with_1_mol_per_L_of_etchant_with_its_parts_together": {"ωB97M-V": -0.4, "PBE0-D3(BJ)": 1.2, "r²SCAN-D4": 2.9, "LC-ωPBE-D3(BJ)": -3.3, "CCSD(T)": -1.5, "ωB97M-V in C-PCM": -0.1}}, {"celsius": 80, "barrier_by_ωB97M-V_kJ_per_mol": 77.4, "log10_of_the_rate_per_second_with_1_mol_per_L_of_etchant_with_its_parts_together": {"ωB97M-V": 1.4, "PBE0-D3(BJ)": 2.8, "r²SCAN-D4": 4.3, "LC-ωPBE-D3(BJ)": -1.1, "CCSD(T)": 0.5, "ωB97M-V in C-PCM": 1.7}}], "other_minima": [{"point": "intermediate 5", "what": "an adduct", "molecules": "SiHF₄⁻ + H₂O₂ + 3 H₂O", "free_energy_at_25_C_kJ_per_mol": {"ωB97M-V": -20.2, "PBE0-D3(BJ)": -17.0, "r²SCAN-D4": -21.6, "LC-ωPBE-D3(BJ)": -13.3, "CCSD(T)": -15.8, "ωB97M-V in C-PCM": -24.0}, "energy_without_thermal_terms_by_ωB97M-V_kJ_per_mol": -95.4, "centre": "Si2", "centre's_charge": 1.8, "centre's_neighbours": [{"atoms": "Si2–H5", "group": "H, which leaves", "length_ang": 1.469, "bond_order": 0.84, "charge": -0.23}, {"atoms": "Si2–F1", "group": "F", "length_ang": 1.65, "bond_order": 0.57, "charge": -0.58, "hydrogen_bonds_accepted": 1, "angle_from_the_leaving_atom": 123}, {"atoms": "Si2–F3", "group": "F", "length_ang": 1.711, "bond_order": 0.5, "charge": -0.63, "hydrogen_bonds_accepted": 1, "angle_from_the_leaving_atom": 91}, {"atoms": "Si2–F4", "group": "F", "length_ang": 1.635, "bond_order": 0.6, "charge": -0.6, "hydrogen_bonds_accepted": 0, "angle_from_the_leaving_atom": 123}, {"atoms": "Si2–F8", "group": "F", "length_ang": 1.718, "bond_order": 0.49, "charge": -0.62, "hydrogen_bonds_accepted": 1, "angle_from_the_leaving_atom": 90}]}], "ways_into_side_wells": [{"from": "intermediate 1", "to": "an adduct", "point": "saddle 5", "what": "Between the two ends of its descents, Si2–F8 forms.", "unstable_mode_per_cm": "36i", "that_mode_mostly_changes": ["Si2–F8"], "free_energy_at_25_C_kJ_per_mol": {"ωB97M-V": 42.2, "PBE0-D3(BJ)": 40.2, "r²SCAN-D4": 33.2, "LC-ωPBE-D3(BJ)": 43.6, "CCSD(T)": 54.5, "ωB97M-V in C-PCM": 36.0}, "energy_without_thermal_terms_by_ωB97M-V_kJ_per_mol": -38.6, "centre": "Si2", "centre's_charge": 1.78, "centre's_neighbours": [{"atoms": "Si2–H5", "group": "H, which leaves", "length_ang": 1.465, "bond_order": 0.83, "charge": -0.24}, {"atoms": "Si2–F1", "group": "F", "length_ang": 1.632, "bond_order": 0.6, "charge": -0.6, "hydrogen_bonds_accepted": 0, "angle_from_the_leaving_atom": 136}, {"atoms": "Si2–F3", "group": "F", "length_ang": 1.681, "bond_order": 0.54, "charge": -0.64, "hydrogen_bonds_accepted": 0, "angle_from_the_leaving_atom": 92}, {"atoms": "Si2–F4", "group": "F", "length_ang": 1.63, "bond_order": 0.59, "charge": -0.61, "hydrogen_bonds_accepted": 0, "angle_from_the_leaving_atom": 115}, {"atoms": "Si2–F8", "group": "F", "length_ang": 3.14, "bond_order": 0.04, "charge": -0.71, "hydrogen_bonds_accepted": 2, "angle_from_the_leaving_atom": 64}, {"atoms": "Si2–O10", "group": "OH₂", "length_ang": 1.886, "bond_order": 0.42, "charge": -0.72, "hydrogen_bonds_accepted": 0, "angle_from_the_leaving_atom": 86}]}], "net_reaction": {"about": "That bond's reaction with the neutral reagent, between separate molecules in the continuum with no explicit water, each at 1 mol/L but for water, which is pure. The path's own products may differ from these, as by taking up water. Against eight measured equilibria, ωB97M-V's net reactions are 28 kJ/mol (109%) too favourable for the four in which HF replaces a borate's OH, and 6 (47%) off on average for the rest.", "smiles": "F[SiH](F)F + OO >> O + O[Si](F)(F)F", "free_energy_at_25_C_kJ_per_mol": {"ωB97M-V": -442.5, "PBE0-D3(BJ)": -437.4, "r²SCAN-D4": -442.3, "LC-ωPBE-D3(BJ)": -442.9, "CCSD(T)": -455.8, "ωB97M-V in C-PCM": -440.4}, "energy_without_thermal_terms_by_ωB97M-V_kJ_per_mol": -458.6}, "other_saddles_or_held_points": {"about": "These are the structures' own B3LYP-D4 energies, with no thermal terms, above the reactants' complex. None is on the paths above.", "list": [{"between": ["intermediate 5", "an adduct"], "is_a_saddle": true, "energy_kJ_per_mol": -38.5, "changing_bonds_ang": ["Si–O 2.75"]}]}, "starts_in_the_search": 8298, "series": ["Si–H, with F or SiH₃ on the centre, in which what changes is the number of SiH₃ groups on the centre", "Si–H, with F or GeH₃ on the centre, in which what changes is the number of GeH₃ groups on the centre", "Si–H, with H or F on the centre, in which what changes is the number of F groups on the centre", "Si–H, with OH or F on the centre, in which what changes is the number of F groups on the centre", "SiF₃–H with each etchant"], "structures_ang": {"the separate cluster": ["F 0.373 0.814 1.287", "Si -0.049 0.029 -0.030", "F 1.242 -0.058 -0.954", "F -0.407 -1.457 0.408", "H -1.159 0.673 -0.711"], "the reactants' complex": ["F -0.943 2.584 -1.507", "Si -0.396 1.100 -1.766", "F 1.143 1.186 -2.176", "F -1.107 0.740 -3.168", "H -0.864 0.128 -0.805", "O 1.912 1.047 0.812", "O 0.722 1.761 0.420", "F 1.394 -1.359 0.247", "O -0.968 1.016 2.330", "O 0.634 -1.829 -2.202", "O -0.750 -1.599 1.665", "H 1.708 0.083 0.563", "H 0.079 1.558 1.164", "H -0.960 0.039 2.142", "H -1.873 1.307 2.137", "H 0.924 -1.686 -1.260", "H -0.193 -2.326 -2.132", "H -0.555 -2.190 2.408", "H 0.093 -1.560 1.126"], "held point 1": ["F -3.020 0.498 -0.838", "Si -2.041 -0.581 -0.173", "F -2.244 -0.601 1.410", "F -2.767 -1.961 -0.600", "H -0.714 -0.658 -0.746", "O -1.003 1.564 0.492", "O -0.160 1.557 1.660", "F 1.251 -0.511 1.368", "O 0.110 -2.842 1.099", "O 2.334 0.113 -0.892", "O 0.705 2.211 -1.416", "H -0.385 1.886 -0.235", "H 0.396 0.712 1.550", "H 0.561 -1.960 1.193", "H 0.305 -3.123 0.194", "H 2.176 -0.617 -1.509", "H 1.935 -0.183 -0.023", "H 1.359 1.472 -1.284", "H 1.203 3.026 -1.250"], "intermediate 1": ["F 3.713 -0.278 0.407", "Si 2.229 0.088 0.991", "F 2.255 1.575 0.115", "F 2.119 -1.405 1.773", "H 2.095 0.825 2.256", "O -0.140 1.107 -1.794", "O 0.479 2.413 -1.776", "F -2.350 1.410 -0.863", "O -0.731 -2.171 0.435", "O 0.908 -0.387 -0.001", "O -2.978 -0.784 0.301", "H -1.105 1.278 -1.393", "H 1.166 2.301 -1.081", "H 0.239 -1.210 0.197", "H -1.613 -1.687 0.384", "H 0.517 0.224 -0.731", "H -2.753 0.097 -0.131", "H -0.745 -2.833 -0.275", "H -3.305 -0.563 1.186"], "saddle 1": ["F 0.419 -2.133 -1.438", "Si 0.277 -1.577 0.142", "F 0.341 -3.054 0.828", "F 1.843 -1.060 0.125", "H -1.097 -1.115 -0.065", "O 1.654 1.555 -0.820", "O 0.335 0.995 -0.980", "F -1.128 2.517 0.277", "O -1.515 1.044 2.253", "O 0.155 -0.757 1.817", "O 0.049 -0.119 -3.497", "H 2.110 0.825 -0.358", "H -0.269 1.653 -0.453", "H -1.417 1.677 1.457", "H -2.419 0.694 2.213", "H -0.568 -0.005 2.005", "H 0.963 -0.552 2.316", "H 0.152 -1.017 -3.140", "H 0.114 0.429 -2.683"], "intermediate 2": ["F -3.149 1.025 -0.237", "Si -1.829 0.079 0.233", "F -1.436 1.091 1.518", "F -2.769 -0.910 1.233", "H -1.884 -0.836 -0.935", "O -0.386 0.867 -2.074", "O -0.636 1.209 -0.701", "F 1.367 2.111 0.170", "O 1.577 0.369 2.217", "O -0.252 -0.984 0.797", "O 1.078 -1.419 -1.546", "H 0.176 0.056 -2.003", "H 0.453 1.697 -0.225", "H 2.438 -0.078 2.216", "H 1.652 1.075 1.535", "H 0.403 -0.519 1.393", "H 0.271 -1.264 0.005", "H 2.047 -1.351 -1.535", "H 0.880 -2.217 -2.061"], "saddle 2": ["F 2.701 -1.519 1.855", "Si 1.259 -1.598 0.991", "F 1.976 -0.926 -0.324", "F 1.350 -3.209 0.694", "H 0.469 -1.318 2.206", "O -0.376 -1.424 0.214", "O -0.486 -1.623 -1.215", "F -2.114 0.137 0.776", "O 1.158 1.200 1.382", "O -2.001 1.981 -1.250", "O 0.748 2.089 -1.219", "H -1.358 -0.521 0.560", "H -0.988 -2.457 -1.258", "H 1.007 1.530 0.465", "H 0.308 1.331 1.829", "H -2.135 1.317 -0.540", "H -2.370 1.570 -2.047", "H -0.235 2.044 -1.313", "H 1.086 1.396 -1.806"], "intermediate 3": ["F -1.281 -0.595 1.751", "Si -1.340 0.985 1.297", "F 0.189 1.236 2.073", "F -2.803 0.728 0.502", "H -1.948 1.986 2.193", "O -0.474 1.373 -0.140", "O -1.178 1.485 -1.392", "F 1.137 -1.913 -1.798", "O 1.860 0.057 -0.675", "O 2.407 -0.335 1.947", "O -1.454 -1.111 -2.014", "H -1.304 0.530 -1.661", "H 1.592 0.173 2.150", "H 1.043 0.594 -0.515", "H 1.477 -1.050 -1.290", "H 2.176 -0.169 0.240", "H 2.223 -1.237 2.251", "H -0.545 -1.486 -2.004", "H -1.777 -1.253 -2.917"], "saddle 3": ["F 2.345 1.657 2.177", "Si 1.288 0.400 1.754", "F 1.757 -0.595 3.013", "F 0.046 1.183 2.559", "H 2.197 -0.072 0.684", "O -0.044 -0.661 1.165", "O 0.411 -1.784 0.383", "F 0.707 1.841 0.139", "O -0.963 1.209 -1.392", "O -2.506 0.014 0.400", "O 0.307 -0.986 -2.306", "H -1.642 -0.318 0.771", "H 0.368 -1.459 -0.547", "H -0.556 0.438 -1.867", "H -0.099 1.546 -0.595", "H -2.977 -0.775 0.093", "H -1.677 0.799 -0.819", "H 1.176 -0.824 -2.707", "H -0.138 -1.611 -2.902"], "intermediate 4": ["F 0.318 -1.341 1.134", "Si 1.434 0.027 1.488", "F 2.512 -0.679 0.352", "F 2.590 1.259 1.796", "H 0.376 0.686 2.324", "O 1.152 0.783 -1.240", "O 0.678 1.009 0.125", "F 2.068 -0.917 2.754", "O -1.793 -1.162 -0.223", "O -1.955 1.359 0.081", "O -0.606 -0.919 -2.463", "H 1.925 0.198 -1.079", "H -0.974 -1.299 0.364", "H -1.130 -0.451 -3.133", "H -2.032 -0.172 -0.056", "H -2.246 1.668 0.953", "H -0.954 1.351 0.117", "H -1.405 -1.148 -1.180", "H 0.043 -0.252 -2.115"], "saddle 4": ["F 1.141 -0.610 -0.034", "Si 1.299 0.915 0.624", "F 2.166 1.424 -0.808", "F 0.515 0.349 2.079", "H 1.036 2.385 1.052", "O -1.189 0.808 -1.058", "O -0.209 1.633 0.007", "F 2.780 0.705 1.388", "O -0.696 -2.024 2.184", "O -1.865 -1.506 -0.196", "O 0.620 0.809 -2.921", "H -0.556 0.707 -1.848", "H -1.295 -2.020 2.945", "H 0.857 -0.056 -3.290", "H -0.217 -1.163 2.226", "H -2.829 -1.524 -0.101", "H -1.501 -1.740 0.701", "H 1.341 1.029 -2.287", "H -1.396 -0.122 -0.664"], "the products' complex": ["F 3.092 0.784 -0.104", "Si 1.752 0.471 -1.080", "F 2.743 0.263 -2.367", "F 1.202 1.990 -0.797", "H 0.506 -1.311 -0.338", "O 1.315 -0.791 -0.103", "O -2.125 0.237 -0.965", "F 0.414 0.231 -2.127", "O -1.615 1.388 1.489", "O -0.996 -2.210 -0.418", "O 0.561 -0.011 2.433", "H 0.292 -0.794 2.936", "H -1.312 0.401 -1.480", "H -1.322 2.307 1.402", "H -1.961 0.686 -0.100", "H -1.061 -2.768 -1.208", "H -1.553 -1.417 -0.618", "H -0.837 0.906 1.866", "H 0.906 -0.361 1.578"], "intermediate 5": ["F -1.140 -1.170 -0.935", "Si -1.959 0.263 -0.940", "F -2.930 -0.307 0.347", "F -1.312 1.398 0.043", "H -3.151 0.492 -1.767", "O 1.101 -1.108 1.588", "O 1.255 -1.849 0.363", "F -0.953 0.804 -2.224", "O 1.958 1.289 0.856", "O 1.725 1.273 -1.864", "O -1.531 -1.325 2.570", "H 1.438 -0.193 1.341", "H -0.616 -1.235 2.229", "H 1.911 1.301 -0.135", "H 2.894 1.421 1.069", "H 0.780 1.087 -2.047", "H 0.416 -1.666 -0.109", "H -2.088 -0.989 1.844", "H 2.203 0.512 -2.229"], "saddle 5": ["F 1.548 -0.565 -1.319", "Si 1.860 0.825 -0.522", "F 3.465 0.378 -0.297", "F 2.191 1.969 -1.635", "H 1.743 1.303 0.858", "O -1.129 1.600 1.710", "O -1.259 0.352 2.419", "F 0.460 -1.144 1.485", "O -1.491 -0.506 -1.896", "O 0.020 1.204 -0.677", "O -0.912 -2.492 -0.186", "H -0.537 2.126 2.279", "H -0.516 -0.247 2.010", "H -0.583 0.564 -1.197", "H -2.433 -0.292 -1.811", "H -0.423 1.371 0.201", "H -0.335 -3.157 -0.590", "H -1.340 -1.296 -1.303", "H -0.330 -1.992 0.470"]}, "run_times": ["search by a learned potential (OrbMol-v2) plus a model of solvation, 3 runs (14 to 19 atoms): 145 to 1,451 s each on 16 vCPUs (AMD EPYC, Intel Xeon).", "convergence of saddles, with the descents to their ends, by B3LYP-D4 in C-PCM water, in PySCF, 7 runs (19 atoms): 220 to 903 s each on 8 vCPUs (AMD EPYC, Intel Xeon).", "relaxation of the lowest candidates by B3LYP-D4 in C-PCM water, in PySCF, 9 runs (19 atoms): 32 to 311 s each on 8 vCPUs (AMD EPYC, Intel Xeon).", "vibrations by B3LYP-D4 in C-PCM water, in PySCF, 13 runs (19 atoms): 220 to 423 s each on 16 vCPUs (AMD EPYC).", "def2-TZVPD single points in PySCF, in four functionals in SMD water, and in ωB97M-V also in C-PCM and a vacuum, 19 runs (3 to 19 atoms): 18 to 758 s each on 4 vCPUs (AMD EPYC, Intel Xeon).", "search by a learned potential (OrbMol-v2) plus a model of solvation, 4 runs (3 to 6 atoms): 10 to 93 s each on 4 vCPUs (AMD EPYC).", "relaxation of the lowest candidates by B3LYP-D4 in C-PCM water, in PySCF, 5 runs (3 to 14 atoms): 16 to 152 s each on 4 vCPUs (AMD EPYC).", "vibrations by B3LYP-D4 in C-PCM water, in PySCF, 5 runs (3 to 14 atoms): 7 to 247 s each on 4 vCPUs (AMD EPYC).", "ωB97M-V/def2-QZVPPD single point in SMD water, in PySCF, 13 runs (19 atoms): 149 to 306 s each on 8 vCPUs (AMD EPYC, Intel Xeon).", "ωB97M-V/def2-QZVPPD single point in SMD water, in PySCF, 2 runs (5 to 14 atoms): 21 to 157 s each on 4 vCPUs (AMD EPYC, Intel Xeon)."]}